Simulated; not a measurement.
{"formula": "PdRh2Te6", "space_group": "P-31m", "property": "electric field gradients and quadrupole couplings", "method": {"name": "r²SCAN+rVV10", "program": "our DFT code", "known_error": "In our tests on 74 crystals, 83 quadrupole couplings of various elements lay typically 10% from the measured ones, and within 25% four times in five, though small ones can be far off."}, "notes": ["The gradients are for atoms at rest. Vzz is the tensor's principal value of largest size. A coupling is the size of eQVzz/h, for the isotope's tabulated quadrupole moment Q (Stone, IAEA, INDC(NDS)-0833, 2021).", "Spin–orbit coupling is left out, which can move the gradients at and beside Te. In our tests it moved some heavy elements' by next to nothing, and Bi's in Bi₂Se₃ by over half.", "The gradient at Pd is what is left of large parts that cancel. In our repeats of gradients over 0.3 × 10²¹ V/m² that passed our other checks, our DFT code's and VASP's sizes differed by over a quarter at 3 of 36 sites of Pd and 12 of 55 of Pt."], "caution": "Some of these results are doubtful; see the notes after them.", "structure": {"cell": {"a": 6.895, "c": 5.283}, "sites": [["Pd", "1a", 0, 0, 0], ["Rh", "2c", "1/3", "2/3", 0], ["Te", "6k", 0.3404, 0, 0.2558]], "relaxed_in": "r²SCAN+rVV10", "starting_structure": "a calculated one from the Alexandria database"}, "values": {"sites": {"Pd": {"Vzz_1e21_V_per_m2": 1.76, "asymmetry": 0.0, "Vzz_axis": "along c", "isotope": "105Pd", "quadrupole_coupling_size_MHz": 28.1, "highest_NQR_line_MHz": 8.44}, "Rh": {"Vzz_1e21_V_per_m2": 2.44, "asymmetry": 0.0}, "Te": {"Vzz_1e21_V_per_m2": 14.6, "asymmetry": 0.34}}}, "ground_state": {"method": "r²SCAN+rVV10", "program": "our DFT code", "energy_above_hull_meV_per_atom": 9, "magnetic_order": "none"}, "notes_on_the_results": {"notes": ["By Löwdin's projections, Pd's d orbitals hold 9.18 electrons, and dxy + dx²−y² − (dxz + dyz)/2 − dz² is −0.02, with z along the axis of Vzz. These counts move charge from anions to cations, so they compare only between sites with like neighbours, and to about 0.03 electron. A positive imbalance makes Vzz more positive, but uneven p orbitals, which aren't counted, often outweigh it.", "At Rh and Te, a coarser mesh of k-points may change the gradient by up to a quarter, or by 0.04 × 10²¹ V/m² where it is small."]}, "run_times": {"this_property": ["Our DFT code, r²SCAN+rVV10 single point with electric field gradients, 2 runs (9 atoms): 16 s (972 k-points) and 27 s (2,304 k-points) on 16 vCPUs (AMD EPYC).", "Our DFT code, r²SCAN+rVV10 single point (9 atoms, 490 k-points): 46 s on 4 vCPUs (AMD EPYC).", "Together these used 15 vCPU-minutes."]}}